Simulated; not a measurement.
{"formula": "TiRh", "space_group": "P4/mmm", "property": "sound speeds, the Debye temperature, and rough estimates of the thermal conductivity", "method": {"name": "Christoffel's equation for sound, starting from the crystal as relaxed in rev-vdW-DF2", "program": "VASP 6.6.1", "run_in": "rev-vdW-DF2", "by_quantity": ["Debye temperature, longitudinal speed of sound, transverse speed of sound: rev-vdW-DF2, from the elastic constants"], "in_general": "The elastic constants, from strained cells in the ground state's own method, give the speeds and the Debye temperature. Cahill's model gives the conductivity of a glass, and Slack's formula a rough one for the crystal, with no scattering calculated and the anharmonicity guessed from Poisson's ratio. In our test on 51 measured crystals, with r²SCAN's elastic constants, Slack's was typically off by a factor of 2.6, either way. The ground state's own program gives the stresses. Our own scripts fit the elastic constants to them, and apply the published formulas."}, "values": {"longitudinal_sound_speed_of_a_polycrystal_in_km/s": 5.61, "shear_sound_speed_of_a_polycrystal_in_km/s": 2.44, "Debye_mean_of_the_sound_speeds_in_km/s": 2.75, "highest_sound_speed_in_any_direction_in_km/s": 5.7, "lowest_sound_speed_in_any_direction_in_km/s": 2.33, "acoustic_impedance_of_a_polycrystal_in_MRayl": 47.8, "Debye_temperature_from_the_elastic_constants_in_K": 334, "least_lattice_thermal_conductivity_at_300_K_by_Cahill's_model_in_W/(m_K)": 0.86, "lattice_thermal_conductivity_at_300_K_by_Slack's_formula_in_W/(m_K)": null}, "structure": {"cell": {"a": 2.94, "c": 3.4}, "sites": [["Ti", "1a", 0, 0, 0], ["Rh", "1d", 0.5, 0.5, 0.5]], "relaxed_in": "rev-vdW-DF2", "starting_structure": "a calculated one from the Materials Project"}, "notes_on_the_results": {"notes": ["Sound, from the elastic constants by VASP's rev-vdW-DF2: in a polycrystal 5.61 km/s lengthwise and 2.44 in shear, from a bulk modulus of 201 GPa, a shear modulus of 50.6 GPa and a density of 8.52 g/cm³. Its acoustic impedance is 47.8 MRayl.", "The three waves' speeds in km/s are 5.70, 2.40 and 2.33 along a; 5.62, 2.40 and 2.40 along c. Over all directions they range from 2.33 to 5.70.", "Debye temperature: 334 K, from a mean speed of 2.75 km/s, which is over the single crystal's directions and weights the slowest waves most.", "Cahill's model gives 0.86 W/(m K) at 300 K for the conductivity that its lattice would have as a glass, which is roughly the least that it could have.", "In rev-vdW-DF2 it is a metal, whose electrons carry and scatter heat, so Slack's estimate is left out."]}, "run_times": {"this_calculation": ["The learned potential PET-OMat, finite-difference Hessian to precondition DFT's relaxation, 4 runs (2 atoms): 1 s each on 4 vCPUs (AMD EPYC), summing to 4 s.", "VASP, rev-vdW-DF2 relaxation in a fixed cell for the elastic constants, 4 runs (2 atoms, 18,816 k-points, 1 step): 3.0 to 24 min each on 16 vCPUs (AMD EPYC), summing to 49 min.", "Together these used 13 vCPU-hours."]}}